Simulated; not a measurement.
{"formula": "SrIn2As2O7", "space_group": "R32", "property": "spin–orbit splittings at the band edges", "method": {"name": "r²SCAN with spin–orbit coupling", "program": "dft", "known_error": "In our tests on 11 semiconductors with no atom heavier than tellurium, r²SCAN's split-off energies were typically 5% under the measured ones (in Carrier and Wei, arXiv:cond-mat/0403409), while its gaps are usually too narrow, and its spin splittings have had only one test against measurement (Sakano et al., arXiv:1205.3005)."}, "notes": ["The bands, and so the gap, were made self-consistent with spin–orbit coupling, with no atom moved.", "Coordinates of k are in the reciprocal axes of the conventional cell.", "The remaining notes are on the crystal's structure and ground state.", "The gap in r²SCAN is typically 20 to 30% too narrow, by our tests."], "structure": {"cell": {"a": 5.479, "c": 26.031}, "sites": [["Sr", "3a", 0, 0, 0], ["In", "6c", 0, 0, 0.4248], ["As", "6c", 0, 0, 0.2395], ["O", "3b", 0, 0, 0.5], ["O", "18f", 0.0412, 0.3936, 0.94]], "relaxed_in": "r²SCAN", "starting_structure": "a guess, made by putting other elements into a known structure and scaling its cell"}, "values": {"r²SCAN_gap_without_the_coupling_eV": 3.38, "r²SCAN_gap_with_the_coupling_eV": 3.38, "valence_top_at": "zone-boundary point k = (0.5, 0, 0.5)", "conduction_bottom_at": "Γ", "valence_spin_splitting_meV": 0, "valence_spin_splitting_coefficient_α_eV_Å": "under 0.05", "conduction_spin_splitting_meV": 0, "conduction_spin_splitting_coefficient_α_eV_Å": "under 0.05"}, "ground_state": {"method": "r²SCAN", "program": "dft", "energy_above_hull_meV_per_atom": 146, "magnetic_order": "none"}, "notes_on_the_results": {"notes": ["Without the coupling, neither edge is a threefold level that lies clear of the other bands, so no split-off energy is given.", "Spins at the valence edge: the band's two branches lie within 1 meV of each other. Near the zone-boundary point k = (0.5, 0, 0.5) they have no splitting that is linear in k, or one with a coefficient under 0.05 eV Å. The fit gives about 0.007, which is too small to be resolved here.", "Spins at the conduction edge: the band's two branches lie within 1 meV of each other. Near Γ they have no splitting that is linear in k, or one with a coefficient under 0.05 eV Å. The fit gives about 0.005, which is too small to be resolved here."]}, "run_times": {"this_property": ["r²SCAN+SOC single point with band energies (12 atoms, 49 k-points, with a search for the band edges over many further k-points): 31 s on 16 vCPUs (AMD EPYC)."]}}